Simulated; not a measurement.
{"formula": "CoIr2Ga4", "space_group": "R-3m", "property": "Bader charges", "method": {"name": "r²SCAN, with Bader's analysis of the density", "program": "our DFT code", "known_error": "In our tests on over 100 crystals, our DFT code's and VASP's mean charges of an element differed by 0.01 e in the median, and by about 0.3 e at most, in perchlorates, where our DFT code's match a calculation with all the electrons."}, "notes": ["A Bader charge is not an oxidation state: in a salt it's usually smaller, and in an alloy it also counts how the atoms share the space.", "Our own script averages the atoms' charges, and gives any maximum of the density on a bond between two like atoms of a non-metal or metalloid to those atoms.", "Electrons between the atoms, as in an electride, count as an atom's unless the density has a maximum there.", "The values leave out spin–orbit coupling.", "The remaining notes are on the crystal's structure and ground state.", "r²SCAN puts the magnetic metals Cr, Fe and Co too low in energy beside many of their compounds, so one that has been made can seem unstable, most of all where that element is among its competing phases.", "r²SCAN can give a metal moments that are too large, or that the real one lacks, and can choose the wrong order."], "values": {"mean_charges_e": {"Co": 0.18, "Ir": -1.41, "Ga": 0.66}, "mean_basin_volumes_Å3": {"Co": 11.2, "Ir": 21.2, "Ga": 12.3}}, "structure": {"cell": {"a": 4.201, "c": 20.168}, "sites": [["Co", "3a", 0, 0, 0], ["Ir", "6c", 0, 0, 0.2545], ["Ga", "6c", 0, 0, 0.129], ["Ga", "6c", 0, 0, 0.3825]], "relaxed_in": "r²SCAN", "starting_structure": "a calculated one from the Alexandria database"}, "ground_state": {"method": "r²SCAN", "program": "our DFT code", "energy_above_hull_meV_per_atom": 42, "magnetic_order": "ferromagnetic"}, "run_times": {"this_property": ["Our DFT code, r²SCAN single point with Bader charges (7 atoms, 864 k-points, spin-polarised): 64 s on 4 vCPUs (AMD EPYC)."]}}